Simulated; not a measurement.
{"formula": "Li3CeS3", "space_group": "R-3", "property": "electric field gradients and quadrupole couplings", "method": {"name": "r²SCAN", "program": "dft", "known_error": "In our tests on 74 crystals, none a known magnet or with a U, 83 quadrupole couplings lay typically 10% from the measured ones, but small ones can be far off, and in four salts with nearly degenerate d orbitals Fe's Mössbauer splittings were mostly 1.6 to 3 times too large."}, "notes": ["The gradients are for atoms at rest. Vzz is the tensor's principal value of largest size. A coupling is the size of eQVzz/h, for the isotope's tabulated quadrupole moment Q (Stone, IAEA, INDC(NDS)-0833, 2021).", "Spin–orbit coupling is left out, which can move the gradients at and beside Ce. In our tests it moved some heavy elements' by next to nothing, and Bi's in Bi₂Se₃ by over half.", "The gradients are those of the magnetic state, whose order, uneven filling of the orbitals or slight distortion can give a site a gradient or an asymmetry that the structure's symmetry forbids. Where it makes a site's atoms differ, the largest is given. An NQR line leaves out the hyperfine field of that order, which would split it.", "The remaining notes are on the crystal's structure and ground state.", "r²SCAN leaves the 4f electron of trivalent Ce at the Fermi level, which can make an insulator a metal. A partly filled 4f shell has several states in r²SCAN, and a calculation can end in one that is up to 0.1 eV per atom above the lowest.", "r²SCAN can choose the wrong magnetic order, or give one to a crystal that really has none."], "caution": "The crystal's structure or ground state is in some doubt; see the notes after the results.", "structure": {"cell": {"a": 7.117, "c": 19.941}, "sites": [["Li", "18f", 0.0102, 0.3076, 0.1234], ["Ce", "6c", 0, 0, 0.3335], ["S", "18f", 0.0038, 0.3625, 0.9136]], "relaxed_in": "r²SCAN", "starting_structure": "a calculated one from the Alexandria database"}, "values": {"sites": {"Li": {"Vzz_1e21_V_per_m2": -0.039, "asymmetry": 0.42, "Vzz_axis": "at 29° to its shortest bond (to S)", "isotope": "7Li", "quadrupole_coupling_size_MHz": 0.038, "highest_NQR_line_MHz": 0.019}, "Ce": {"Vzz_1e21_V_per_m2": null}, "S": {"Vzz_1e21_V_per_m2": 1.48, "asymmetry": 0.43, "isotope": "33S", "quadrupole_coupling_size_MHz": 2.48, "highest_NQR_line_MHz": 1.28}}}, "ground_state": {"method": "r²SCAN", "program": "dft", "energy_above_hull_meV_per_atom": 29, "magnetic_order": "ferromagnetic", "kind_of_order_is_decided_in_this_method": false}, "notes_on_the_results": {"notes": ["In 10²¹ V/m², Vzz comes out as −2.75 (asymmetry 0.00) at Ce. That isn't given as a value, since the f shell may be partly filled, and this calculation can't be relied on for which of its orbitals are filled.", "The remaining notes are on the crystal's structure and ground state.", "The magnetic order is undecided, since the lowest states are too close to rank with confidence.", "Beside the open 4f shell of trivalent Ce, the gap in r²SCAN usually opens at the 4f levels, and one of this size was typically a third of HSE06's in our tests."]}, "run_times": {"this_property": ["r²SCAN single point with electric field gradients (14 atoms, 7×7×7 k-mesh, spin-polarised): 25 s on 16 vCPUs (AMD EPYC)."]}}